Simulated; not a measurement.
{"formula": "Hf3Ni4Si2", "space_group": "P-62m", "property": "plasma frequency and Fermi velocity", "method": {"name": "r²SCAN", "program": "The DFT code and BoltzTraP2 26.3.1", "known_error": "In our tests on 28 metals, its plasma frequencies missed the measured ones by 13% in the median and were mostly too high, most of all in the magnets Fe and FeSn, at 1.7 and 2.6 times the measured."}, "notes": ["BoltzTraP2 interpolated the bands from 144 irreducible k-points. The sums over the Fermi surface are at 300 K, without spin–orbit coupling. The plasma frequency is Drude's, unscreened. All electrons are taken to have one mean free path λ, which isn't calculated. Correlations that make electrons heavier are left out."], "structure": {"cell": {"a": 6.262, "c": 3.8}, "sites": [["Hf", "3f", 0.3948, 0, 0], ["Ni", "1a", 0, 0, 0], ["Ni", "3g", 0.7543, 0, 0.5], ["Si", "2d", "1/3", "2/3", 0.5]], "relaxed_in": "r²SCAN", "starting_structure": "a calculated one from the Alexandria database"}, "values": {"plasma_frequency_eV": 3.4, "rms_fermi_velocity_1e5_m_per_s": 2.74, "resistivity_times_mean_free_path_1e-16_ohm_m2": 12.7, "lowest_plasma_frequency_eV": 2.29, "highest_plasma_frequency_eV": 4.93, "resistivity_times_mean_free_path_along_best_axis_1e-16_ohm_m2": 6.01, "resistivity_times_mean_free_path_along_worst_axis_1e-16_ohm_m2": 28.6}, "ground_state": {"method": "r²SCAN", "program": "dft", "energy_above_hull_meV_per_atom": 77, "magnetic_order": "none"}, "notes_on_the_results": {"notes": ["The plasma frequency is 2.29 eV in the ab plane and 4.93 along c, with a root mean square of 3.40. On their own k-mesh, these sums have 0.85 states per eV and atom at the Fermi level.", "The resistivity times λ is 28.6 × 10⁻¹⁶ Ω m² in the ab plane and 6.01 along c, with a harmonic mean of 12.7."]}, "run_times": {"this_property": ["r²SCAN single point with band energies, 2 runs (9 atoms, 539 k-points): 29 s (bands at 70 k-points) and 39 s (bands at 144 k-points) on 4 vCPUs (AMD EPYC).", "r²SCAN single point with band energies (9 atoms, 539 k-points, bands at 320 k-points): 22 s on 16 vCPUs (AMD EPYC).", "BoltzTraP2, band interpolation and Boltzmann transport, 2 runs (9 atoms, 6 bands): 3 s (144 irreducible k-points) and 4 s (70 irreducible k-points) on 4 vCPUs (AMD EPYC).", "Together these used 11 vCPU-minutes."]}}